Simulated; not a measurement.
{"step": "Rh(acac)(cod)* → Rh(cyclo[CH2CH2CHCHCH2CHCHCH])(acac)* + H*", "covered_by": "O*, 12 in the cell, or 7.6 a nm²", "abbreviations": {"acac": "acetylacetonate, C5H7O2", "cod": "1,5-cyclooctadiene, C8H12"}, "face": "Rh(111)", "about": "Part of a network of reactions for the thermal atomic layer deposition of Rh on itself. The slab was cut from the crystal at rev-vdW-DF2's lattice (a = 3.811 Å), and is 6.6 Å thick, with its lowest 50% of atoms held. In rev-vdW-DF2's tests of this slab with Cl, CO and an adatom, a finer k-mesh than the energies' moved an energy of adsorption by up to 0.01 eV (0.6%), a wider cell (where the site was the same) by 0.04 eV (2.1%), and more held layers by 0.06 eV (3.0%), where the percentages are of those energies' mean size. The clean slab has no moment in rev-vdW-DF2, but r²SCAN+rVV10 has a magnetic state that is 3 meV an atom lower, which isn't used.", "method": "Plane-wave PAW DFT in our DFT code. rev-vdW-DF2 made the structures and vibrations, from starts that learned potentials proposed, and r²SCAN+rVV10, optB88-vdW and RPBE are single points on those structures. optB88-vdW is close kin to rev-vdW-DF2, so their agreement shows little. RPBE has no dispersion, so it binds large fragments too weakly, to the slab and to each other. A star marks what is adsorbed. Energies are electronic, with no zero-point energy unless they say so. PET-MAD ran with D3 dispersion. The slab is Rh100, with its lowest 50 atoms held, in a cell of 1.57 nm² by 27.5 Å, with a dipole correction. Its k-mesh is 2×2 shifted for structures and 3×3 for energies, which are extrapolated from a Gaussian smearing of 0.2 eV. Each energy had a search for lower electronic states. rev-vdW-DF2's also tested for a magnet, and the other methods have spin only where it found one. In a bond or a structure the slab's atoms are marked (s) and the layer's (l), and z is from the slab's highest atom under the layer alone. Atoms count as bonded within 1.22 times the sum of their covalent radii plus 0.1 Å, and hollows of different stacking aren't told apart. Wavenumbers are with the slab held still, so by the reduced mass the stretch of a bond to one of its atoms is too low, by up to about half where that atom is much the lighter. The layer is held still too, so the stretch of a heavy atom's bond to one of its light atoms can be several times too low. The layer's copies are spectators, and whatever the equation names is added to them. Every structure has that same count, which stay whole on the slab but are arranged anew, and its energy is taken against the layer alone, as its own search arranged it, which needn't be the lowest way. What is added can squeeze the spectators into the rest of a small cell, which can cost more than on a wide face at this coverage. Only a metal atom that is added, bare or in a complex, may bond to spectators, and not if one of its ligands is their like. Any other bond to one counts as another species, and so as another step. Whether such a layer would form, or last at a process's temperature, isn't tested here. Each reactant and product is at its lowest found, in a cell of its own with the whole layer. But Rh(acac)(cod)* was sought by landing the free molecule, so a lower form may lie behind a barrier. A path may pass through such a form, and the values still count from the given one.", "the_layer_alone_in_rev-vdW-DF2": {"copies_by_their_bonds": {"O to 3 Rh": 12}}, "search": "The learned potential PET-MAD began 18 scans and 40 guesses with the bonds half made, tried tops in 64 further arrangements of the spectators, and refined the lowest. DFT tried 3 of its lowest paths, and a lower one may exist. Moves between sites, of the spectators too, are taken to be faster than the step.", "known_errors": ["Against 15 barriers of small molecules on Ru, Rh, Ir and NiAl, derived from measurements (three are those of functionals that match molecular beams, one of them RPBE), the mean absolute error was 0.41 eV (46% of the mean size) in rev-vdW-DF2, 0.50 (55%) in r²SCAN+rVV10, 0.35 (39%) in optB88-vdW and 0.16 (18%) in RPBE. On average rev-vdW-DF2 put the 7 from the gas 0.56 eV (77%) too low, the 5 splittings on the surface 0.29 eV (31%) too low and the 3 recombinations 0.28 eV (22%) too high. In rev-vdW-DF2, 29 differences between them of over 0.2 eV (0.87 on average) were 58% off, and 86% had the right sign. So rev-vdW-DF2 missed our pass mark (0.2 eV and 25%, with differences under 50% off and 85% right in sign). RPBE met it. Trends between faces are barely tested. No measured case had a halogen, a precursor or a large ligand, or was on Mo or a silicide.", "In all 26 whole reactions that were checked against tabulated enthalpies (of metal halides, carbonyls and RuO₄), all four methods put the way from the gaseous precursor to the film too far uphill, by a mean 1.6 to 1.9 eV a molecule (47% to 57% of the mean size). Their spread doesn't show this error, and how it's shared among the steps is unknown.", "That check is of clean faces. Among spectators only two values were checked, water's binding among O on Ru and CO's barrier to burning among O on Rh (with 0.44 of a layer, against the measured 0.5), and the mean absolute error was 0.18 eV (20% of the mean size) in rev-vdW-DF2, 0.33 (37%) in r²SCAN+rVV10, 0.18 (21%) in optB88-vdW and 0.27 (30%) in RPBE. These are too few for a pass.", "A lower arrangement may exist. A fragment that is no step's reactant has seldom had such a start.", "Of 161 random states and tops on covered faces, a search twice as long from another seed found one lower by over 0.1 eV for 29 (18%), by 1.12 eV at most, and only a higher one for 25. It found one for 1 of the 2 that had none.", "In 14 random cases with no spin in the narrower cells, VASP's r²SCAN+rVV10 gave the saddles' heights over their two ends within 0.008 eV of this program's on average (1.0% of their mean size), and 0.04 eV at worst."], "outcome": "The top is a saddle that was converged on DFT's forces, with a negative curvature along its mode. DFT relaxations from its two sides gave the structures before and after it. Those could stop at 0.05 eV/Å, so either may be a shelf and no true minimum.", "top_above_the_reactants_eV": {"covered": {"rev-vdW-DF2": 1.68, "r²SCAN+rVV10": 1.69, "optB88-vdW": 1.76, "RPBE": 2.42, "range": "0.74 eV, 39% of their mean size (0.08 eV without RPBE)"}, "clean": {"rev-vdW-DF2": 0.74, "r²SCAN+rVV10": 0.71, "optB88-vdW": 0.89, "RPBE": 1.06}}, "top_above_the_free_molecule_eV": {"clean": {"rev-vdW-DF2": -1.95, "r²SCAN+rVV10": -2.67, "optB88-vdW": -1.85, "RPBE": 1.56}}, "rise_of_the_top_from_the_clean_face_eV": {"rev-vdW-DF2": 1.95, "r²SCAN+rVV10": 2.05, "optB88-vdW": 1.66, "RPBE": 2.09, "range": "0.43 eV, 22% of their mean size (0.39 eV without RPBE)", "signs": "agree"}, "entrance": "PET-MAD pressed the molecule through the layer onto the slab and lifted it off in several ways, and DFT relaxed only the highest point of the lowest one or two, with the height of its centre held and springs that keep its bonds from stretching far, which can raise it. A point whose layer then moved by over 0.8 Å is passed over, so the easiest way in may be lower. It lay 3.1 Å from the slab, and at -0.56 eV against the free molecule in rev-vdW-DF2. So no clear barrier over the gas was seen, but the potential may hide one further in.", "rates": {"about": "By transition-state theory, at kT/h over the highest in free energy of the top and the two sides, with no tunnelling, diffusion or count of equivalent paths. Where two fragments meet, a constant is per site, and is to be multiplied by both coverages. The adsorbate's atoms vibrate harmonically on a rigid slab, with imaginary modes and those under 50 cm⁻¹ raised to that, which understates the entropy of what is loosely bound. They leave out the layer's own vibrations and the entropy of its arrangements. The products apart have no energy here, so no rise to them is counted.", "°C": [200, 300, 400], "forward": {"rev-vdW-DF2_zero_point_change_to_the_top_eV": -0.2, "rev-vdW-DF2_prefactor_over_the_top_at_300_°C_per_s": "2.4e+12", "log10_rate_constant_per_s": {"rev-vdW-DF2": [-3.5, -0.6, 1.4], "r²SCAN+rVV10": [-3.6, -0.7, 1.3], "optB88-vdW": [-4.3, -1.4, 0.8], "RPBE": [-11.4, -7.2, -4.2], "range": [7.9, 6.6, 5.6], "range_without_RPBE": [0.8, 0.8, 0.6]}}}, "in_rev-vdW-DF2": {"apart": {"Rh(acac)(cod)*": "Rh to 1 Rh; C to 1 Rh; O to 1 Rh; Rh to a spectator's O"}, "along_the_path": {"before": {"eV_against_the_top_on_the_structures_mesh": -0.99, "parting_C33–H34_Å": 1.1, "bonded": "Rh to 2 Rh; C to 1 Rh; O to 1 Rh"}, "top": {"eV_against_the_top_on_the_structures_mesh": 0.0, "parting_C33–H34_Å": 1.59, "bonded": "Rh to 2 Rh; C to 1 Rh; O to 1 Rh; H to 1 Rh"}, "after": {"eV_against_the_top_on_the_structures_mesh": -0.04, "parting_C33–H34_Å": 1.97, "bonded": "Rh to 2 Rh; C to 1 Rh; O to 1 Rh; H to 1 Rh"}}, "at_the_top": {"bonds_to_the_slab_Å": {"Rh1–Rh(s)": [2.69, 2.7], "C8–Rh(s)": [2.2], "O15–Rh(s)": [2.15], "H34–Rh(s)": [1.66]}, "own_bonds_Å": {"C2–C6": 1.5, "Rh1–O7": 2.17, "C6–O7": 1.25, "C6–C8": 1.48, "C8–C10": 1.46, "C10–C11": 1.5, "Rh1–O15": 2.31, "C10–O15": 1.29, "Rh1–C18": 2.1, "C16–C18": 1.47, "C18–C20": 1.54, "C20–C23": 1.53, "Rh1–C26": 2.19, "C23–C26": 1.51, "Rh1–C28": 2.18, "C26–C28": 1.42, "C28–C30": 1.51, "C16–C33": 1.38, "C30–C33": 1.5}, "bader_charge_e": 0.48, "bader_charges_e": {"Rh1": 0.55, "C2": 0.01, "C6": 0.85, "O7": -1.1, "C8": -0.12, "C10": 0.72, "C11": 0.01, "O15": -1.07, "C16": -0.03, "C18": -0.07, "C20": 0.06, "C23": 0.05, "C26": -0.08, "C28": -0.08, "C30": 0.04, "C33": -0.05}, "work_function_eV": {"the_layer_alone": 6.37, "with_it": 4.71}, "wavenumbers_cm-1": "248i 43 62 68 87 111 114 117 131 141 154 158 163 172 196 212 228 236 243 266 289 303 339 362 382 413 430 440 450 490 501 538 588 591 624 640 652 766 784 787 813 830 839 843 863 885 885 924 946 958 970 981 999 1001 1003 1005 1023 1050 1085 1153 1155 1161 1169 1184 1195 1222 1263 1281 1295 1305 1319 1327 1338 1343 1348 1375 1377 1399 1409 1413 1416 1418 1427 1438 1447 1526 1569 2880 2905 2917 2926 2929 2980 2987 2989 3003 3003 3006 3010 3021 3029 3054 3058 3066 3066", "to_the_nearest_spectators_Å": ["H19–O(l) 2.02", "H29–O(l) 2.23", "H32–O(l) 2.28"], "structure_Å": "Rh1 0.00 0.00 2.20; C2 4.17 1.18 3.34; H3 4.89 1.81 2.79; H4 4.10 1.57 4.37; H5 4.52 0.14 3.37; C6 2.80 1.26 2.73; O7 2.04 0.28 2.91; C8 2.41 2.55 2.14; H9 3.15 3.32 2.40; C10 1.04 3.01 2.34; C11 0.77 4.20 3.21; H12 0.71 3.81 4.25; H13 1.57 4.94 3.17; H14 -0.20 4.66 2.96; O15 0.02 2.30 1.99; C16 -1.05 -2.62 3.11; H17 -0.83 -3.67 2.88; C18 0.13 -1.77 3.32; H19 1.03 -2.26 2.94; C20 0.39 -1.34 4.78; H21 0.38 -2.23 5.43; H22 1.40 -0.92 4.82; C23 -0.61 -0.28 5.24; H24 -1.54 -0.76 5.60; H25 -0.21 0.30 6.08; C26 -0.94 0.62 4.07; H27 -0.68 1.68 4.18; C28 -1.95 0.30 3.13; H29 -2.39 1.14 2.59; C30 -2.89 -0.87 3.32; H31 -3.27 -0.84 4.37; H32 -3.79 -0.71 2.70; C33 -2.37 -2.25 3.06; H34 -2.45 -2.29 1.48; H35 -3.11 -3.06 3.10; Rh(s) -1.37 -0.01 -0.11; Rh(s) 1.28 0.04 -0.18; Rh(s) 2.60 2.34 -0.05; Rh(s) -0.06 2.35 -0.15; Rh(s) -2.71 -2.30 -0.16; O(l) 1.25 -3.04 1.09; O(l) -4.05 1.47 1.14; O(l) -5.44 -0.87 1.14"}}, "notes": ["In RPBE the reactant lies above the free molecule at this structure, so barriers and rates from that state mean little there."], "run_times": ["a search for a fragment's layers with the learned potential PET-MAD (133 atoms): 1,316 s on 16 vCPUs (AMD EPYC).", "anneals by molecular dynamics, and relaxations with a learned potential, and not DFT (112 atoms): 91 s on one shared H100.", "relaxations with a learned potential, and not DFT (112 atoms): 1 s on one shared H100.", "rev-vdW-DF2 relaxation of a slab in our DFT code, 5 runs (112 atoms): 83 to 128 s each on 16 vCPUs (AMD EPYC).", "rev-vdW-DF2 single point on a slab in our DFT code, with a search for lower electronic states, 4 runs (112 to 147 atoms): 72 to 2,304 s each on 16 vCPUs (AMD EPYC, Intel Xeon).", "a search for a fragment's poses with the learned potential PET-MAD (135 atoms): 2,110 s on 16 vCPUs (AMD EPYC).", "a search for a step's saddles with the learned potential PET-MAD, 2 runs (135 to 147 atoms): 2,109 to 4,005 s each on 16 vCPUs (AMD EPYC, Intel Xeon).", "a search for a fragment's poses among spectators with the learned potential PET-MAD (147 atoms): 2,195 s on 16 vCPUs (AMD EPYC).", "rev-vdW-DF2 search for a saddle and its ends in our DFT code, with the learned potential PET-MAD choosing the steps (147 atoms): 2,192 s on 16 vCPUs (AMD EPYC).", "r²SCAN+rVV10 single point on a slab in our DFT code, with a search for lower electronic states, 2 runs (112 to 147 atoms): 408 to 690 s each on 16 vCPUs (AMD EPYC).", "optB88-vdW single point on a slab in our DFT code, with a search for lower electronic states, 2 runs (112 to 147 atoms): 104 to 312 s each on 16 vCPUs (AMD EPYC, Intel Xeon).", "RPBE single point on a slab in our DFT code, with a search for lower electronic states, 2 runs (112 to 147 atoms): 100 to 161 s each on 16 vCPUs (AMD EPYC).", "rev-vdW-DF2 force constants of an adsorbate by finite differences in our DFT code, 6 runs (147 atoms): 1,753 to 6,782 s each on 16 vCPUs (AMD EPYC, Intel Xeon)."]}